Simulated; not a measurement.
{"formula": "LaAu2As2", "space_group": "I4/mmm", "property": "Bader charges", "method": {"name": "r²SCAN, with Bader's analysis of the density", "program": "our DFT code", "known_error": "In our tests on over 100 crystals, our DFT code's and VASP's mean charges of an element differed by 0.01 e in the median, and by about 0.3 e at most, in perchlorates, where our DFT code's match a calculation with all the electrons."}, "notes": ["A Bader charge is not an oxidation state: in a salt it's usually smaller, and in an alloy it also counts how the atoms share the space.", "Our own script averages the atoms' charges, and gives any maximum of the density on a bond between two like atoms of a non-metal or metalloid to those atoms.", "Electrons between the atoms, as in an electride, count as an atom's unless the density has a maximum there.", "The values leave out spin–orbit coupling."], "structure": {"cell": {"a": 4.187, "c": 12.288}, "sites": [["La", "2a", 0, 0, 0], ["Au", "4d", 0, 0.5, 0.25], ["As", "4e", 0, 0, 0.3909]], "relaxed_in": "r²SCAN", "starting_structure": "a calculated one from the Alexandria database"}, "values": {"mean_charges_e": {"La": 1.63, "Au": -0.29, "As": -0.52}, "mean_basin_volumes_Å3": {"La": 22.7, "Au": 21.2, "As": 21.3}}, "ground_state": {"method": "r²SCAN", "program": "our DFT code", "energy_above_hull_meV_per_atom": 138, "magnetic_order": "none"}, "notes_on_the_results": {"notes": ["The remaining notes are on the crystal's structure and ground state.", "Another structure of this formula, one from Alexandria in space group Cmcm, lies 98 meV per atom below the crystal."]}, "run_times": {"this_property": ["Our DFT code, r²SCAN single point with Bader charges (5 atoms, 800 k-points): 27 s on 4 vCPUs (Intel Xeon)."]}}